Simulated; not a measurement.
{"formula": "CaCe(CO3)2F", "space_group": "C2/c", "property": "magnetic ordering temperature, exchange couplings and magnons", "method": {"name": "r²SCAN+U (U = 1 eV on Ce) fit to collinear orders' energies, with a classical Monte Carlo", "program": "The DFT code and UppASD 6.0.2", "known_error": "Our tests had too few crystals with such spins to give its error."}, "notes": ["These values belong to the calculated collinear order, which may well not be the real one, and another order would have others.", "The couplings are from the energies of collinear orders, with the relaxed crystal held. 15 runs were made, in cells of up to 132 atoms. The k-meshes have 8 to 15 points.", "The Curie–Weiss temperature is much rougher than an ordering temperature, and can have the wrong sign where couplings compete.", "With the same couplings, quantum spins S would have mean-field and Curie–Weiss temperatures (S + 1)/S times as large as these classical ones.", "With a U the couplings and magnons may still be too strong. Classical spins order too low, which can hide that in the temperature.", "An element's sites are numbered as they come in the structure.", "The remaining notes are on the crystal's structure and ground state.", "In our tests on UO₂, CeO₂ and CeF₃, the gap in r²SCAN+U was about 1 to 3 eV too narrow (against the measured gaps in Chen and Kaltsoyannis, J. Phys. Chem. C 126, 11426, 2022; Lukens et al., Chemical Science, 2023; and Itoh et al., Journal of Luminescence, 2009).", "r²SCAN+U can choose the wrong magnetic order, or give one to a crystal that really has none."], "caution": "Some of these results are doubtful; see the notes after them.", "values": {"curie_temperature_K": null}, "structure": {"cell": {"a": 12.341, "b": 7.113, "c": 18.692, "beta": 102.83}, "sites": [["Ca", "4c", 0.25, 0.25, 0], ["Ca", "8f", 0.0929, 0.2523, 0.4996], ["Ce", "4e", 0, 0.2438, 0.25], ["Ce", "8f", 0.1699, 0.2436, 0.7494], ["C", "8f", 0.0272, 0.1055, 0.886], ["C", "8f", 0.1003, 0.4027, 0.1134], ["C", "8f", 0.2068, 0.4601, 0.3815], ["O", "8f", 0.0101, 0.3219, 0.1204], ["O", "8f", 0.0565, 0.0546, 0.8271], ["O", "8f", 0.0621, 0.2023, 0.6188], ["O", "8f", 0.0846, 0.0623, 0.9502], ["O", "8f", 0.1154, 0.4285, 0.0479], ["O", "8f", 0.1722, 0.455, 0.1705], ["O", "8f", 0.1873, 0.3634, 0.322], ["O", "8f", 0.2005, 0.36, 0.878], ["O", "8f", 0.2328, 0.382, 0.4447], ["F", "4e", 0, 0.586, 0.25], ["F", "8f", 0.1574, 0.0856, 0.2222]], "relaxed_in": "r²SCAN+U (U = 1 eV on Ce)", "starting_structure": "a measured one from the Crystallography Open Database"}, "ground_state": {"method": "r²SCAN+U", "program": "dft", "energy_above_hull_meV_per_atom": 0, "magnetic_order": "ferromagnetic", "kind_of_order_is_decided_in_this_method": false}, "notes_on_the_results": {"notes": ["Because of the f moments of Ce, none of the figures below is given as a value.", "They are fitted to E = −Σ J e·e over pairs of unit vectors, so a positive J favours parallel spins. There are 8 couplings, out to 9.1 Å, which take in those of longer bonds. Of the couplings, 2 are too small to tell from none, and taken as none. The fit has no separate term for 5 bonds within that reach, the shortest at 7.12 Å, so their couplings are either missing or taken in by others. The fit misses the energies by 0.00 meV per spin, where those energies span 0.08 meV per spin. The spins are Ce1 1.0 and Ce2 1.0 μB, by the orders' net moments. Spin–orbit coupling is left out, and the functional describes the f moments of Ce badly, so what follows may be far from the truth.", "The chief couplings in meV, each with the first atom's number of such neighbours: Ce1–Ce2 +0.01 (2 at 4.05 Å), +0.03 (2 at 4.07 Å), +0.03 (2 at 4.21 Å); Ce2–Ce2 0.00 (2 at 4.07 Å), 0.00 (1 at 4.20 Å), 0.00 (2 at 7.11 Å).", "All of one atom's couplings add up to: Ce1 +0.12, Ce2 +0.07 meV.", "In the model this order is stable against every small turn, so no spiral, canting or other order lies lower.", "In a classical Monte Carlo (UppASD) it orders at 0.14 K, against 0.35 K in mean field. In one direction its order has next to no stiffness, since its layers or chains are hardly coupled or since couplings cancel, and a lone layer or chain of such spins never quite orders. So the Monte Carlo's figure is only an estimate: the temperature at which the order spreads across the finite sample that was simulated, or across one of its layers. Whether and where the real crystal orders would depend on its anisotropy and on quantum fluctuations, which are left out. The Curie–Weiss temperature is +0.33 K for these classical spins.", "Magnons, by UppASD's linear spin-wave theory without anisotropy: their band is 0.37 meV wide, and some spins twist almost freely, at least in one direction, so no stiffness is given for the long waves.", "The remaining notes are on the crystal's structure and ground state.", "The magnetic order is undecided, since the lowest states are too close to rank with confidence."]}, "run_times": {"this_property": ["r²SCAN+U single point, 15 runs (spin-polarised): from 84 s (66 atoms, 15 k-points) to 13 min (132 atoms, 8 k-points) on 16 vCPUs (AMD EPYC), summing to 71 min.", "UppASD, classical Heisenberg Monte Carlo temperature scan with the model's ground state and spin waves (6 spins and 22 couplings per cell, supercells of some thousands of spins): 47 s on 16 vCPUs (AMD EPYC).", "Together these used 19 vCPU-hours."]}}